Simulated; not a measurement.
{"formula": "Li2Sn2S3", "space_group": "C2/m", "property": "effective masses", "method": {"name": "r²SCAN without spin–orbit coupling or phonons, as the bare bands' conductivity masses, averaged over each edge's carriers at 300 K", "program": "The DFT code and BoltzTraP2 26.3.1", "known_error": "In our tests against HSE06 with spin–orbit coupling, r²SCAN's mean masses were 8% off for the electrons of 12 semiconductors and 13% off for the holes of nine, which were mostly too light."}, "notes": ["A carrier's mass is the harmonic mean over directions.", "The distance to the next band is the least at one k-point, among the states within 0.1 eV of the edge.", "Spin–orbit coupling on its heavy atoms can change the masses markedly.", "Coordinates of k are in the reciprocal axes of the conventional cell."], "structure": {"cell": {"a": 13.277, "b": 4.094, "c": 6.424, "beta": 118.44}, "sites": [["Li", "4i", 0.1882, 0, 0.0487], ["Sn", "4i", 0.4063, 0, 0.6453], ["S", "2a", 0, 0, 0], ["S", "4i", 0.2294, 0, 0.7145]], "relaxed_in": "r²SCAN", "starting_structure": "a calculated one from the Alexandria database"}, "values": {"electron_mass_mₑ": 0.32, "electron_masses_by_direction_mₑ": {"at 10° from [10−1]": 0.21, "at 29° from the normal to the ab plane": 0.39, "along b": 0.46}, "electron_density_of_states_mass_mₑ": 0.32, "effective_density_of_conduction_states_at_300_K_per_cm3": 4.4e+18, "conduction_bottom_at": "zone-boundary point k = (1, 0, 0)", "distance_to_the_next_conduction_band_eV": 0.88, "hole_mass_mₑ": 0.66, "hole_masses_by_direction_mₑ": {"along b": 0.54, "at 10° from c": 0.58, "at 10° from the normal to the bc plane": 1.0}, "hole_density_of_states_mass_mₑ": 0.66, "effective_density_of_valence_states_at_300_K_per_cm3": 1.3e+19, "valence_top_at": "Γ", "distance_to_the_next_valence_band_eV": 1.77}, "ground_state": {"method": "r²SCAN", "program": "dft", "energy_above_hull_meV_per_atom": 39, "magnetic_order": "none"}, "notes_on_the_results": {"notes": ["The remaining notes are on the crystal's structure and ground state.", "At its size, the gap in r²SCAN is typically 20 to 40% too narrow, by our tests, and can be under half the real one."]}, "run_times": {"this_property": ["r²SCAN single point with band energies (7 atoms, 144 k-points, bands at 94 k-points): 12 s on 4 vCPUs (Intel Xeon).", "r²SCAN single point with band energies, 4 runs (7 atoms, 144 k-points): from 6 s (bands at 257 k-points) to 7 s (bands at 320 k-points) on 16 vCPUs (Intel Xeon), summing to 27 s.", "BoltzTraP2, band interpolation and Boltzmann transport (7 atoms, 2 bands, 544 irreducible k-points): 5 s on 4 vCPUs (AMD EPYC).", "Together these used 8.3 vCPU-minutes."]}}